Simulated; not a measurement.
{"series": "Ni(dmap)2* (dmap is 1-dimethylamino-2-propoxide, C5H12NO), on the clean faces of conductors", "what_changes": "the face", "about": "These values are gathered from the members' own records, and the series may have further members that aren't given here. A pair of members is compared in the methods that have both. The methods disagree on it if two put it in opposite orders, each by more than any stated margin, and it's otherwise too close to tell if one is within that margin. Signs are counted likewise. A percentage is null where the mean size is within the margin. Agreement between methods doesn't show that they're right.", "quantities": [{"quantity": "the energy of Ni(dmap)2(g) → Ni(dmap)2*, in eV", "methods_and_checks": ["Plane-wave PAW DFT. rev-vdW-DF2 made the structures and vibrations, from starts that learned potentials proposed, and r²SCAN+rVV10, optB88-vdW and RPBE are single points on those structures. optB88-vdW is close kin to rev-vdW-DF2, so their agreement shows little, and RPBE has no dispersion, so it binds large fragments too weakly. A star marks what is adsorbed. Each fragment is alone in its cell on a clean face, where a film that grows is crowded and rough. Energies are electronic, with no zero-point energy unless they say so. Against 9 binding energies of H, O and small molecules on Ru, Rh and Ir, derived from measurements, the mean absolute error was 0.33 eV (29% of the mean size) in rev-vdW-DF2, 0.49 (43%) in r²SCAN+rVV10, 0.33 (29%) in optB88-vdW and 0.29 (25%) in RPBE. In rev-vdW-DF2, all of them were too strong. RPBE's error is mostly that of NH₃ and two alkanes, which it binds too weakly or not at all. In rev-vdW-DF2, 7 differences between them of over 0.2 eV (0.61 on average) were 25% off, and 100% had the right sign. So rev-vdW-DF2 missed our pass mark (0.2 eV and 25%, with differences under 50% off and 85% right in sign). Trends between faces are barely tested. No measured case had a halogen, a precursor or a large ligand, or was on Mo or a compound. In all 26 whole reactions that were checked against tabulated enthalpies (of metal halides, carbonyls and RuO₄), all four methods put the way from the gaseous precursor to the film too far uphill, by a mean 1.6 to 1.9 eV a molecule (47% to 57% of the mean size). Their spread doesn't show this error, and how it's shared among the steps is unknown."], "members": [{"member": "Ni(111)", "rev-vdW-DF2": -2.28, "r²SCAN+rVV10": -2.98, "optB88-vdW": -2.53, "RPBE": 0.22}, {"member": "NiAl(100)", "rev-vdW-DF2": -5.77, "r²SCAN+rVV10": -5.92, "optB88-vdW": -5.98, "RPBE": -3.58}, {"member": "NiAl(110)", "rev-vdW-DF2": -2.03, "r²SCAN+rVV10": -2.5, "optB88-vdW": -2.34, "RPBE": -0.29}, {"member": "NiSi(010)", "note": "In DFT 3 of its 5 starts didn't stay whole, and the lowest of those became Ni(dmap)* + dmap*, so this minimum may be a high and short-lived one, whose energy is no guide to how strongly the face binds it. ", "rev-vdW-DF2": -3.67, "r²SCAN+rVV10": -4.0, "optB88-vdW": -3.82, "RPBE": -1.58}, {"member": "NiSi(111)", "note": "In DFT 1 of its 6 starts didn't stay whole, and the lowest of those became Ni(dmap)* + dmap*, so this minimum may be a high and short-lived one, whose energy is no guide to how strongly the face binds it.", "rev-vdW-DF2": -4.71, "r²SCAN+rVV10": -5.07, "optB88-vdW": -4.87, "RPBE": -2.73}, {"member": "NiSi₂(111)", "rev-vdW-DF2": -1.5, "r²SCAN+rVV10": -1.72, "optB88-vdW": -1.69, "RPBE": 0.05}, {"member": "Ni₂Al₃(10-11)", "rev-vdW-DF2": -5.39, "r²SCAN+rVV10": -5.49, "optB88-vdW": -5.6, "RPBE": -3.44}, {"member": "δ-Ni₂Si(100)", "rev-vdW-DF2": -2.64, "r²SCAN+rVV10": -3.05, "optB88-vdW": -2.81, "RPBE": -0.37}], "agreement": {"margin": 0.05, "all methods but RPBE": {"on_each_member's_sign": {"agree": 8, "disagree": 0}, "on_each_pair's_order": {"agree": 28, "disagree": 0}}, "all methods": {"on_each_member's_sign": {"agree": 6, "disagree": 1, "too_close_to_tell": 1}, "on_each_pair's_order": {"agree": 26, "disagree": 2}}, "r²SCAN+rVV10 against rev-vdW-DF2": {"on_each_member's_sign": {"agree": 8, "disagree": 0}, "on_each_pair's_order": {"agree": 28, "disagree": 0}, "mean_difference": -0.343, "mean_absolute_difference_as_percent_of_the_mean_size": 9.8, "mean_absolute_difference_in_changes_between_members_as_percent_of_their_mean_size": 11.6}, "optB88-vdW against rev-vdW-DF2": {"on_each_member's_sign": {"agree": 8, "disagree": 0}, "on_each_pair's_order": {"agree": 28, "disagree": 0}, "mean_difference": -0.206, "mean_absolute_difference_as_percent_of_the_mean_size": 5.9, "mean_absolute_difference_in_changes_between_members_as_percent_of_their_mean_size": 3.1}, "RPBE against rev-vdW-DF2": {"on_each_member's_sign": {"agree": 6, "disagree": 1, "too_close_to_tell": 1}, "on_each_pair's_order": {"agree": 26, "disagree": 2}, "mean_difference": 2.03, "mean_absolute_difference_as_percent_of_the_mean_size": 58.1, "mean_absolute_difference_in_changes_between_members_as_percent_of_their_mean_size": 18.4}}}]}